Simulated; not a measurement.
{"formula": "AgCuCdSiTe4", "space_group": "I-4", "property": "phonon spectrum", "method": {"name": "harmonic phonons by finite displacements in r²SCAN+rVV10", "program": "The DFT code for the forces and phonopy 4.13 for the interpolation, with our own scripts for the force constants and sums", "known_error": "In our tests of r²SCAN on insulators without moments, the highest optical frequency at Γ, without any longitudinal shift, was typically 1.3% from the measured one (91 crystals) and the entropy at 298 K 1.2% (62), with nine in ten within about 6 and 4%, but one soft polar mode was 30% too low."}, "notes": ["The force constants are from frozen waves at 4 distinct wavevectors, on a superlattice that is at least 12 Å across.", "The LO–TO splitting is from Born charges and ε∞ found by perturbation theory with r²SCAN.", "The optical frequencies at Γ are without the shift of the longitudinal modes.", "The sums over the modes are given whether or not the crystal survives to each temperature, and leave out anharmonicity and thermal expansion.", "An instability between the calculated wavevectors could be missed, as could a weak one to a uniform strain.", "The Debye temperature is that of a Debye spectrum with the same mean frequency, and can lie far from the usual one, which rests on the sound waves.", "The dispersion's lines are in the reciprocal axes of the conventional cell, and run from Γ up to the wave that doubles the primitive cell. A point with * is interpolated, which is least sure for the lowest branches, and can make a real mode imaginary. At ζ = 0 the longitudinal modes have their shift for that direction.", "Wavevectors q are in the reciprocal axes of the conventional cell.", "The values leave out spin–orbit coupling.", "The remaining notes are on the crystal's structure and ground state.", "r²SCAN+rVV10 puts Cu's and Ag's filled d levels too high, so such a compound's gap is typically 0.6 to 1.1 eV too narrow, and can close.", "With spin–orbit coupling a gap in r²SCAN+rVV10 is usually too narrow, so it needn't be nearer the real one than the gap without."], "structure": {"cell": {"a": 6.231, "c": 12.021}, "sites": [["Ag", "2a", 0, 0, 0], ["Cu", "2b", 0, 0, 0.5], ["Cd", "2c", 0, 0.5, 0.25], ["Si", "2d", 0, 0.5, 0.75], ["Te", "8g", 0.2151, 0.2581, 0.6214]], "relaxed_in": "r²SCAN+rVV10", "starting_structure": "a calculated one from the Open Quantum Materials Database"}, "values": {"has_imaginary_modes": false, "highest_frequency_cm-1": 357, "optical_frequencies_at_gamma_cm-1": [32, 32, 47, 64, 73, 73, 125, 125, 125, 127, 132, 143, 143, 150, 150, 171, 171, 175, 323, 323, 350], "highest_longitudinal_frequency_at_gamma_cm-1": 357, "frequencies_at_zone_boundary_cm-1": {"q = (1/2, 1/2, 0)": [27, 33, 34, 36, 37, 46, 62, 64, 103, 110, 117, 120, 135, 137, 138, 148, 150, 153, 170, 172, 173, 327, 341, 357], "q = (0, 0, 1)": [31, 31, 34, 39, 39, 50, 63, 63, 89, 90, 129, 129, 135, 141, 141, 144, 148, 148, 172, 172, 173, 333, 333, 357], "q = (1/2, 0, 1/2)": [32, 34, 40, 47, 50, 61, 67, 70, 93, 95, 111, 119, 129, 136, 144, 148, 150, 154, 171, 173, 174, 330, 333, 342]}, "dispersion_cm-1": {"(ζ, 0, 0)": {"ζ = 0": [0, 0, 0, 32, 32, 47, 64, 73, 73, 125, 125, 127, 130, 132, 143, 146, 150, 150, 171, 172, 175, 323, 331, 350], "ζ = 1/4*": [22, 25, 36, 39, 44, 48, 63, 71, 72, 113, 120, 124, 131, 136, 142, 147, 151, 151, 171, 173, 175, 326, 332, 345], "ζ = 1/2*": [32, 35, 40, 45, 52, 63, 64, 71, 86, 100, 111, 122, 125, 136, 144, 148, 150, 155, 171, 173, 174, 330, 334, 341], "ζ = 3/4*": [33, 36, 38, 42, 47, 53, 63, 67, 92, 98, 116, 126, 129, 138, 142, 148, 150, 153, 172, 172, 173, 332, 334, 349], "ζ = 1": [31, 31, 34, 39, 39, 50, 63, 63, 89, 90, 129, 129, 135, 141, 141, 144, 148, 148, 172, 172, 173, 333, 333, 357]}, "(ζ, ζ, 0)": {"ζ = 0": [0, 0, 0, 32, 32, 47, 64, 73, 73, 125, 125, 127, 130, 132, 143, 146, 150, 150, 171, 172, 175, 323, 331, 350], "ζ = 1/8*": [15, 19, 32, 34, 37, 48, 63, 71, 74, 117, 122, 126, 132, 136, 143, 144, 150, 153, 171, 172, 175, 326, 331, 348], "ζ = 1/4*": [26, 33, 35, 38, 47, 55, 65, 65, 75, 110, 118, 126, 131, 138, 142, 144, 151, 153, 171, 173, 174, 329, 332, 347], "ζ = 3/8*": [30, 35, 36, 37, 45, 49, 59, 66, 91, 113, 118, 121, 132, 138, 142, 147, 149, 153, 171, 172, 173, 328, 338, 352], "ζ = 1/2": [27, 33, 34, 36, 37, 46, 62, 64, 103, 110, 117, 120, 135, 137, 138, 148, 150, 153, 170, 172, 173, 327, 341, 357]}, "(0, 0, ζ)": {"ζ = 0": [0, 0, 0, 32, 32, 47, 64, 73, 73, 125, 125, 127, 127, 132, 143, 143, 150, 152, 171, 171, 176, 323, 323, 357], "ζ = 1/4*": [11, 11, 23, 33, 33, 45, 63, 72, 72, 124, 126, 126, 128, 134, 143, 143, 148, 153, 171, 171, 175, 325, 325, 357], "ζ = 1/2*": [21, 21, 35, 35, 39, 44, 63, 69, 69, 116, 127, 127, 131, 138, 142, 142, 146, 153, 171, 171, 174, 328, 328, 357], "ζ = 3/4*": [29, 29, 36, 37, 37, 50, 65, 65, 73, 105, 129, 129, 134, 141, 141, 143, 145, 152, 171, 171, 173, 332, 332, 357], "ζ = 1": [31, 31, 34, 39, 39, 50, 63, 63, 89, 90, 129, 129, 135, 141, 141, 144, 148, 148, 172, 172, 173, 333, 333, 357]}}, "density_of_states": {"bin_width_cm-1": 20, "percent_of_modes": [0, 14, 11, 9, 3, 10, 12, 17, 12, 0, 0, 0, 0, 0, 0, 0, 8, 4]}, "mean_frequency_cm-1": 133, "mean_frequency_by_element_cm-1": {"Ag": 84, "Cu": 127, "Cd": 90, "Si": 309, "Te": 113}, "debye_temperature_of_the_mean_frequency_K": 255, "widest_gap_cm-1": 147, "branch_groups": [{"branches": 18, "range_cm-1": [0, 156], "kinetic_energy_percent": {"Te": 57, "Cd": 17, "Ag": 16}}, {"branches": 3, "range_cm-1": [170, 176], "kinetic_energy_percent": {"Cu": 52, "Te": 46}}, {"branches": 3, "range_cm-1": [323, 357], "kinetic_energy_percent": {"Si": 89, "Te": 11}}], "zero_point_energy_meV_per_atom": 24.7, "vibrational_free_energy_meV_per_atom": {"50 K": 23, "100 K": 16, "200 K": -12, "298 K": -51, "600 K": -213, "1000 K": -489}, "vibrational_entropy_J_per_K_mol_atoms": {"50 K": 8.5, "100 K": 18.9, "200 K": 33.3, "298 K": 42.6, "600 K": 59.6, "1000 K": 72.2}, "isochoric_heat_capacity_J_per_K_mol_atoms": {"50 K": 11.5, "100 K": 18.3, "200 K": 22.6, "298 K": 23.8, "600 K": 24.6, "1000 K": 24.8}, "isochoric_specific_heat_at_298_K_J_per_g_K": 0.231, "mean_on_site_force_constant_N_per_m": {"Ag": 59, "Cu": 71, "Cd": 68, "Si": 169, "Te": 124}, "rms_displacement_along_one_axis_at_298_K_Å": {"Ag": 0.167, "Cu": 0.145, "Cd": 0.148, "Si": 0.108, "Te": 0.121}, "rms_displacement_along_one_axis_at_0_K_Å": {"Ag": 0.052, "Cu": 0.054, "Cd": 0.049, "Si": 0.051, "Te": 0.041}, "rms_displacement_by_axis_at_298_K_Å": {"Ag": {"c": 0.179, "perpendicular to c": 0.161}, "Cu": {"c": 0.143, "perpendicular to c": 0.145}, "Cd": {"c": 0.157, "perpendicular to c": 0.143}, "Si": {"c": 0.107, "perpendicular to c": 0.109}, "Te": {"c": 0.121, "perpendicular to c": 0.121}}}, "ground_state": {"method": "r²SCAN+rVV10", "program": "dft", "energy_above_hull_meV_per_atom": 12, "magnetic_order": "none"}, "notes_on_the_results": {"notes": ["The zone's boundary is listed only where a wave doubles the cell. The softest mode there has 50% of its kinetic energy on Te, 37% on Ag and 12% on Cu, and moves the atoms mostly perpendicular to c. Ag moves furthest."]}, "run_times": {"this_property": ["r²SCAN+rVV10 single point (8 atoms, 256 k-points): 33 s on 4 vCPUs (AMD EPYC).", "r²SCAN+rVV10 single point, 58 runs: from 21 s (8 atoms, 256 k-points) to 60 s (16 atoms, 128 k-points) on 16 vCPUs (AMD EPYC), summing to 40 min.", "r²SCAN DFPT permittivity and Born charges with their ground state (8 atoms, 200 k-points, further k-points of its own for the field's response): 80 s on 16 vCPUs (AMD EPYC).", "phonopy, phonon spectrum and thermal properties from given force constants (8 atoms): 3 s on 4 vCPUs (AMD EPYC).", "phonopy, phonon density of states from given force constants (8 atoms): 2 s on 4 vCPUs (AMD EPYC).", "phonopy, phonon dispersion from given force constants (8 atoms): 1 s on 4 vCPUs (AMD EPYC).", "Together these used 11 vCPU-hours."]}}